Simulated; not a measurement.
{"series": "Sc through sheets with two chalcogen vacancies, one in each face and as close as they can be", "what_changes": "the sheet", "about": "These values are gathered from the members' own records, and the series may have further members that aren't given here. A pair of members is compared in the methods that have both. The methods disagree on it if two put it in opposite orders, each by more than any stated margin, and it's otherwise too close to tell if one is within that margin. Signs are counted likewise. A percentage is null where the mean size is within the margin. Agreement between methods doesn't show that they're right.", "quantities": [{"quantity": "the barrier for one neutral atom to pass through, from where it lands on the upper face (0 where it falls into the opening; a low one can hide a deep trap, as it leaves out the energy to get away), in eV", "methods_and_checks": ["Plane-wave PAW DFT in our DFT code, on a neutral, free-standing sheet. r²SCAN+rVV10 (in TaS₂ and NbS₂, rev-vdW-DF2) relaxed the minima and paths, which the learned potential PET-MAD-S 1.6 proposed, and the other functionals are single points at its structures. The barriers are unchecked, as we found no measured one for a metal's passage through a known opening. Against related measurements, mostly on supported sheets or bulk crystals, r²SCAN+rVV10 missed two of our marks. Taking a top under the free atom's energy plus 0.3 eV as passable, it gave 4 of 5 reported outcomes (3 of them inferred with DFT's help), but not the only one that was blocked, Au at bilayer silica. For K on graphene it gave a binding 46% (0.46 eV) stronger, and a height just over 7% lower, than those on graphite, against marks of 25% and 7%. It met our marks on 6 bond lengths in graphene's holes (1.2% off on average; 4 are EXAFS fits of N-doped carbon powders) and on adatoms' sites and magnetism (5 of 6 right, but not Co's site). The search can miss a lower path or minimum. A second one, with other random starts and twice the effort, moved 5 of 58 random cases' barriers by over 0.1 eV: one down by 0.4 eV (53%), and four up by 8 to 14%. Another learned potential led DFT to a barrier over 0.1 eV lower in 2 of 27 (by 4 to 5%), and to such a deeper minimum in 1 of 28 (by 7% of its binding). Cells about twice as large moved 10 barriers by 0.05 eV on average (1.5% of their mean, but 45% of the smallest), and their binding energies by up to 7%, though the cases that depend most on the k-mesh weren't among them. In 4 cases VASP, on the same structures, differed by up to 0.02 eV in the barrier (at most 8%) and up to 0.13 eV in the binding energy (29% of that one)."], "members": [{"member": "monolayer 1H-MoSe₂", "note": "In r²SCAN+rVV10 the opening holds the atom 2.7 eV more tightly than the perfect sheet does, so getting away costs more than passing.", "r²SCAN+rVV10": 2.16, "HSE06+rVV10": 1.64, "rev-vdW-DF2": 2.26, "RPBE": 2.43}, {"member": "monolayer 1H-MoTe₂", "note": "A trap lies on the path, out of which the atom has to climb about 1.1 eV in r²SCAN+rVV10, more than the barrier from above. In r²SCAN+rVV10 the opening holds the atom 3.0 eV more tightly than the perfect sheet does, so getting away costs more than passing.", "r²SCAN+rVV10": 0.84, "HSE06+rVV10": 0.67, "rev-vdW-DF2": 0.89, "RPBE": 0.89}, {"member": "monolayer 1H-NbS₂", "note": "A trap lies on the path, out of which the atom has to climb about 2.3 eV in rev-vdW-DF2, more than the barrier from above.", "rev-vdW-DF2": 1.79, "r²SCAN+rVV10": 1.75, "RPBE": 1.84}, {"member": "monolayer 1H-TaS₂", "rev-vdW-DF2": 2.81, "r²SCAN+rVV10": 2.87, "RPBE": 2.69}, {"member": "monolayer 1H-WSe₂", "r²SCAN+rVV10": 2.7, "HSE06+rVV10": 2.43, "rev-vdW-DF2": 2.89, "RPBE": 3.07}, {"member": "monolayer 1H-WS₂", "r²SCAN+rVV10": 5.12, "HSE06+rVV10": 4.9, "rev-vdW-DF2": 5.1, "RPBE": 5.43}, {"member": "monolayer 1T-HfSe₂", "note": "The finer k-mesh moved r²SCAN+rVV10's barrier from 1.13 to 1.40 eV, so it probably depends on the cell's size too. On that mesh the guest leaves a band partly filled, which at this coverage costs an energy that a lone atom wouldn't pay. ", "r²SCAN+rVV10": 1.4, "HSE06+rVV10": 1.4, "rev-vdW-DF2": 1.07, "RPBE": 1.34}, {"member": "monolayer 1T-HfS₂", "r²SCAN+rVV10": 1.81, "HSE06+rVV10": 1.8, "rev-vdW-DF2": 1.58, "RPBE": 1.75}, {"member": "monolayer 1T-PtSe₂", "note": "A trap lies on the path, out of which the atom has to climb about 1.4 eV in r²SCAN+rVV10, more than the barrier from above. In r²SCAN+rVV10 the opening holds the atom 2.3 eV more tightly than the perfect sheet does, so getting away costs more than passing. The finer k-mesh moved r²SCAN+rVV10's barrier from 0.39 to 0.29 eV, so it probably depends on the cell's size too.", "r²SCAN+rVV10": 0.29, "HSE06+rVV10": 0.31, "rev-vdW-DF2": 0.26, "RPBE": 0.23}, {"member": "monolayer 1T-PtS₂", "note": "From above the atom can stop at a height of 1.3 Å, but a way that never rises more than 0.1 eV above that leads on to a minimum that is 0.17 eV lower, in r²SCAN+rVV10 on the coarser k-mesh. So that minimum is taken as the landing. A trap lies on the path, out of which the atom has to climb about 1.3 eV in r²SCAN+rVV10, more than the barrier from above. In r²SCAN+rVV10 the opening holds the atom 2.3 eV more tightly than the perfect sheet does, so getting away costs more than passing. The finer k-mesh moved r²SCAN+rVV10's barrier from 0.54 to 0.47 eV, so it probably depends on the cell's size too. ", "r²SCAN+rVV10": 0.47, "HSE06+rVV10": 0.24, "rev-vdW-DF2": 0.69, "RPBE": 0.88}, {"member": "monolayer 1T-TiS₂", "note": "In r²SCAN+rVV10 the cell's moment is 3 μB at the upper landing and 5 at the top, so the barrier assumes that the spin changes freely on the way. ", "r²SCAN+rVV10": 0.93, "HSE06+rVV10": 0.79, "rev-vdW-DF2": 0.91, "RPBE": 1.07}]}, {"quantity": "the atom's binding energy in the deepest minimum that was found at the opening with the sheet's atoms in their places, from the free atom (positive where it binds), in eV", "methods_and_checks": ["Plane-wave PAW DFT in our DFT code, on a neutral, free-standing sheet. r²SCAN+rVV10 (in TaS₂ and NbS₂, rev-vdW-DF2) relaxed the minima and paths, which the learned potential PET-MAD-S 1.6 proposed, and the other functionals are single points at its structures. The barriers are unchecked, as we found no measured one for a metal's passage through a known opening. Against related measurements, mostly on supported sheets or bulk crystals, r²SCAN+rVV10 missed two of our marks. Taking a top under the free atom's energy plus 0.3 eV as passable, it gave 4 of 5 reported outcomes (3 of them inferred with DFT's help), but not the only one that was blocked, Au at bilayer silica. For K on graphene it gave a binding 46% (0.46 eV) stronger, and a height just over 7% lower, than those on graphite, against marks of 25% and 7%. It met our marks on 6 bond lengths in graphene's holes (1.2% off on average; 4 are EXAFS fits of N-doped carbon powders) and on adatoms' sites and magnetism (5 of 6 right, but not Co's site). The search can miss a lower path or minimum. A second one, with other random starts and twice the effort, moved 5 of 58 random cases' barriers by over 0.1 eV: one down by 0.4 eV (53%), and four up by 8 to 14%. Another learned potential led DFT to a barrier over 0.1 eV lower in 2 of 27 (by 4 to 5%), and to such a deeper minimum in 1 of 28 (by 7% of its binding). Cells about twice as large moved 10 barriers by 0.05 eV on average (1.5% of their mean, but 45% of the smallest), and their binding energies by up to 7%, though the cases that depend most on the k-mesh weren't among them. In 4 cases VASP, on the same structures, differed by up to 0.02 eV in the barrier (at most 8%) and up to 0.13 eV in the binding energy (29% of that one)."], "members": [{"member": "monolayer 1H-MoSe₂", "r²SCAN+rVV10": 4.68, "HSE06+rVV10": 4.64, "rev-vdW-DF2": 4.46, "RPBE": 3.78}, {"member": "monolayer 1H-MoTe₂", "note": "In its deepest minimum the guest has taken the site of one Mo, which it has pushed 2.2 Å away. That minimum still counts, as that atom keeps at least half of its bonds.", "r²SCAN+rVV10": 4.88, "HSE06+rVV10": 5.44, "rev-vdW-DF2": 4.52, "RPBE": 3.81}, {"member": "monolayer 1H-NbS₂", "note": "In rev-vdW-DF2 a minimum with an atom of the sheet out of its place lies 0.49 eV deeper. In rev-vdW-DF2 a minimum away from the opening lies 0.26 eV deeper.", "rev-vdW-DF2": 6.11, "r²SCAN+rVV10": 6.19, "RPBE": 5.47}, {"member": "monolayer 1H-TaS₂", "rev-vdW-DF2": 5.96, "r²SCAN+rVV10": 6.06, "RPBE": 5.3}, {"member": "monolayer 1H-WSe₂", "r²SCAN+rVV10": 4.28, "HSE06+rVV10": 4.15, "rev-vdW-DF2": 4.07, "RPBE": 3.4}, {"member": "monolayer 1H-WS₂", "r²SCAN+rVV10": 4.47, "HSE06+rVV10": 4.34, "rev-vdW-DF2": 4.28, "RPBE": 3.59}, {"member": "monolayer 1T-HfSe₂", "note": "The finer k-mesh moved r²SCAN+rVV10's barrier from 1.13 to 1.40 eV, so it probably depends on the cell's size too. On that mesh the guest leaves a band partly filled, which at this coverage costs an energy that a lone atom wouldn't pay. ", "r²SCAN+rVV10": 4.18, "HSE06+rVV10": 3.93, "rev-vdW-DF2": 4.09, "RPBE": 3.59}, {"member": "monolayer 1T-HfS₂", "note": "In r²SCAN+rVV10 a minimum away from the opening lies 0.15 eV deeper.", "r²SCAN+rVV10": 4.62, "HSE06+rVV10": 4.41, "rev-vdW-DF2": 4.6, "RPBE": 4.03}, {"member": "monolayer 1T-PtSe₂", "note": "In r²SCAN+rVV10 a minimum with an atom of the sheet out of its place lies 0.86 eV deeper. The finer k-mesh moved r²SCAN+rVV10's barrier from 0.39 to 0.29 eV, so it probably depends on the cell's size too.", "r²SCAN+rVV10": 6.78, "HSE06+rVV10": 6.6, "rev-vdW-DF2": 6.39, "RPBE": 5.67}, {"member": "monolayer 1T-PtS₂", "note": "In r²SCAN+rVV10 a minimum with an atom of the sheet out of its place lies 0.7 eV deeper. The finer k-mesh moved r²SCAN+rVV10's barrier from 0.54 to 0.47 eV, so it probably depends on the cell's size too. ", "r²SCAN+rVV10": 6.91, "HSE06+rVV10": 6.62, "rev-vdW-DF2": 6.61, "RPBE": 5.96}, {"member": "monolayer 1T-TiS₂", "note": "In its deepest minimum the guest has taken the site of one Ti, which it has pushed 3.1 Å away. That minimum still counts, as that atom keeps at least half of its bonds. ", "r²SCAN+rVV10": 5.69, "HSE06+rVV10": 5.46, "rev-vdW-DF2": 5.6, "RPBE": 5.06}]}]}